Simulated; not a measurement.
{"formula": "Ba2InRuO6", "space_group": "P-3m1", "property": "surface energy and band edges", "of": {"face": "(0 0 0 1)", "terminations": ["In, with 3 O at 1.23 Å beneath it as cut", "3 O, with Ba at 0.15 Å beneath it as cut"]}, "method": {"name": "r²SCAN on a slab", "program": "dft"}, "notes": ["The cut breaks 20.2 Ba–O (3.07 Å) and 10.1 In–O (2.14 Å) bonds per nm², for the two new faces together.", "The slab's two sides differ, so its energy and stress are their means, and any pair of numbers is in the order of the terminations.", "The slab is bare and stoichiometric. A learned potential (PET-OMat) chose its cut.", "The remaining notes are on the crystal's structure and ground state.", "A real form can lie above another if it is made at high pressure or temperature. DFT can also misrank two forms, as r²SCAN puts rutile above anatase, and hcp Co above bcc.", "r²SCAN can choose the wrong magnetic order, or give one to a crystal that really has none."], "caution": "Some of these results are doubtful; see the notes after them.", "structure": {"cell": {"a": 5.862, "c": 14.509}, "sites": [["Ba", "2c", 0, 0, 0.2473], ["Ba", "2d", "1/3", "2/3", 0.0946], ["Ba", "2d", "1/3", "2/3", 0.4019], ["In", "1a", 0, 0, 0], ["In", "2d", "1/3", "2/3", 0.6514], ["Ru", "1b", 0, 0, 0.5], ["Ru", "2d", "1/3", "2/3", 0.8431], ["O", "6i", 0.1561, 0.8439, 0.5778], ["O", "6i", 0.1728, 0.8272, 0.9155], ["O", "6i", 0.513, 0.487, 0.2427]], "relaxed_in": "r²SCAN", "starting_structure": "a measured one from the Crystallography Open Database", "slab": {"atoms": 120, "thickness_A": 29.0, "surface_cell": {"a": 5.86, "b": 10.15, "gamma": 90.0}}}, "values": {"mean_surface_energy_J_per_m2": null, "ionisation_energy_eV": null, "electron_affinity_eV": null}, "ground_state": {"method": "r²SCAN", "program": "dft", "energy_above_hull_meV_per_atom": 29, "magnetic_order": "antiferromagnetic"}, "notes_on_the_results": {"notes": ["As cut, the slab has an electric field inside, from a polar cut or from charge that passes between its sides, and it wasn't relaxed. Another termination of this face needn't have one. Such a field tilts a slab's levels, and makes its energy depend on its thickness. So its figures are unreliable, and none is given as a value.", "The remaining notes are on the crystal's structure and ground state.", "The crystal lies 29 meV per atom above another structure of this formula, one from Alexandria in space group Fm-3m.", "Without a U, the gap in r²SCAN of a compound with moments on an open d shell can be several times too narrow.", "The ground state leaves out spin–orbit coupling, which is strong on Ru, and can change or remove the moments, and with them the order and any gap."], "on_the_method": {"known_error": "None applies, since it gives no value."}}, "run_times": {"this_property": ["The learned potential PET-OMat, first guess at the structure, which DFT may not use (60 atoms): 12 s on 4 vCPUs (AMD EPYC).", "The learned potential PET-OMat, screening and relaxations of candidate slabs, 5 runs: from 8 s (at most 96 atoms) to 23 min (at most 200 atoms, 10 faces) on 16 vCPUs (AMD EPYC), summing to 30 min.", "r²SCAN single point, 15 runs (spin-polarised): from 29 s (60 atoms, 16 k-points) to 23 min (300 atoms, 4 k-points, cell with vacuum) on 16 vCPUs (AMD EPYC), summing to 79 min.", "r²SCAN single point (180 atoms, 20 k-points, spin-polarised, cell with vacuum): 31 min on 32 vCPUs (Intel Xeon).", "r²SCAN single point, out of memory, 2 runs (300 atoms, 20 k-points, spin-polarised, cell with vacuum): 16 to 56 s each on 16 vCPUs (AMD EPYC).", "r²SCAN relaxation in a fixed cell, 5 runs (spin-polarised, cell with vacuum): from 2.0 min (60 atoms, 6 k-points, 9 steps) to 13 min (180 atoms, 8 k-points, 7 steps) on 16 vCPUs (AMD EPYC), summing to 37 min.", "r²SCAN relaxation in a fixed cell, 2 runs (12 k-points, spin-polarised, cell with vacuum): 31 min (180 atoms, 9 steps) and 66 min (300 atoms, 6 steps) on 32 vCPUs (Intel Xeon).", "r²SCAN single point with band energies, 3 runs (spin-polarised): from 15 s (60 atoms, 8 k-points, bands at 1 k-point) to 21 min (180 atoms, 10 k-points, bands at 18 k-points, cell with vacuum) on 16 vCPUs (AMD EPYC), summing to 31 min.", "HSE06 single point with band energies (60 atoms, 8 k-points, bands at 3 k-points, spin-polarised): 88 s on 32 vCPUs (AMD EPYC).", "HSE06 single point (60 atoms, 6 k-points, spin-polarised, cell with vacuum): 4.4 min on 16 vCPUs (AMD EPYC).", "HSE06 single point (120 atoms, 6 k-points, spin-polarised, cell with vacuum): 11 min on 32 vCPUs (AMD EPYC).", "Together these used 124 vCPU-hours.", "These runs were for 5 cuts of its faces together."]}}